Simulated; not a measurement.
{"material": "amorphous GeO₂ on GaN", "family": "amorphous insulators on GaN and silicon carbide", "design": {"channel": "GaN", "host": "Ge", "guest": null, "share": 0.3, "nitrogen": 0}, "what": "one cell of amorphous GeO₂", "formula": "Ge38O76", "method": "Quenched from the melt with the learned potential PET-MAD, which also gave the vibrations, and relaxed with its cell in r²SCAN (our DFT code). The gap with vibrations is from one snapshot, so its difference from the gap at rest is noisy. A gap is at Γ. It passes over one filled level for every 20 anions, and up to as many empty ones that are spread over fewer than ten atoms. The optical permittivity is from r²SCAN in VASP.", "check_against_measurements": {"summary": "Barriers for holes were compared with 18 photoemission values from three groups, mostly of simple oxides on GaN. A change of insulator within one group's values was 0.63 eV off, against 1.03 eV for predicting no change, but among the metal oxides alone it was hardly better than predicting no change. Barriers for electrons failed the same check (1.6 eV off, no better than no change), and oxynitrides, the interface's own dipole and the other properties are unchecked.", "properties": {"barrier for holes": {"bar": "missed, with an error in a change of 0.63 eV, where 0.5 was allowed and predicting no change gives 1.03", "least_change_taken_as_resolved": "0.65 eV"}}, "failed": {"barrier for electrons": "an error in a change of 1.63 eV, against a bar of 0.50 and 1.60 for predicting no change"}}, "known_limit": "Against 12 measured cases on GaN and SiC, ten of this method's conduction edges were within about 0.8 eV, as often high as low. MgO's was about 3 eV too low, and that of an oxide of Al and Ti 1.5 eV too high. So a change in the barrier for electrons between insulators was no better than predicting none.", "caveats": ["By our own rule, a cell is partly crystallised if its cations' strongest Bragg peak is over half a perfect crystal's. Glassy ones have 0.15 to 0.4 of it, and some lie between.", "The hybrid's gaps of these glasses can miss those of real films by about 2 eV either way. Silica's is 9.9 eV against a measured 8.9 (Afanas'ev and Stesmans, 2000), and MgO's barriers on GaN are 2.3 eV for holes and 0.1 for electrons, against a measured 1.2 and 2.8 (Supardan and colleagues, 2019)."], "quench_ps": 14.7, "partly_crystallised": false, "density_g_cm3": 3.583, "optical_permittivity_zz": 2.547, "gap_ev": {"r2scan": 3.093, "hse06": 4.149, "dielectric_dependent_pbe0": 6.436, "dielectric_dependent_pbe0_with_vibrations": 6.234}, "cations": {"Ge": {"anions_around": 4.026, "median_bond_angstrom": 1.75}}, "largest_force_left_ev_angstrom": 0.012, "structure_from_learned_potential": {"lattice_angstrom": [[12.263, 0.0, 0.0], [0.0, 12.263, 0.0], [0.0, 0.0, 12.263]], "sites_fractional": [["Ge", 0.5496, 0.4996, 0.7636], ["O", 0.3999, 0.0286, 0.0299], ["O", 0.8097, 0.2243, 0.3441], ["O", 0.6403, 0.3675, 0.0012], ["O", 0.7345, 0.6651, 0.4203], ["O", 0.1195, 0.3586, 0.7091], ["Ge", 0.1723, 0.3899, 0.58], ["Ge", 0.5405, 0.5968, 0.2535], ["O", 0.4224, 0.5469, 0.192], ["Ge", 0.4813, 0.7229, 0.6521], ["O", 0.3174, 0.9819, 0.822], ["O", 0.0649, 0.4564, 0.5194], ["Ge", 0.5384, 0.0328, 0.9942], ["O", 0.3215, 0.741, 0.8503], ["O", 0.525, 0.4593, 0.629], ["O", 0.6867, 0.4908, 0.8095], ["O", 0.6447, 0.9424, 0.0344], ["Ge", 0.7777, 0.8714, 0.7403], ["O", 0.9142, 0.7943, 0.3931], ["O", 0.9824, 0.9606, 0.0197], ["Ge", 0.2812, 0.5623, 0.181], ["Ge", 0.736, 0.4467, 0.9342], ["O", 0.599, 0.2981, 0.2808], ["O", 0.2937, 0.4659, 0.578], ["Ge", 0.1309, 0.9324, 0.5183], ["Ge", 0.6266, 0.8221, 0.9557], ["O", 0.1355, 0.2767, 0.2126], ["O", 0.2519, 0.8678, 0.5593], ["O", 0.6498, 0.0686, 0.2697], ["O", 0.5601, 0.0491, 0.8497], ["O", 0.7678, 0.2219, 0.1308], ["O", 0.7669, 0.8142, 0.6089], ["O", 0.5699, 0.1581, 0.0564], ["O", 0.9036, 0.0224, 0.4246], ["Ge", 0.3688, 0.3221, 0.8274], ["Ge", 0.0369, 0.5932, 0.5059], ["O", 0.4931, 0.9319, 0.3982], ["O", 0.1785, 0.0982, 0.9656], ["O", 0.3862, 0.1992, 0.894], ["Ge", 0.1365, 0.4088, 0.1824], ["Ge", 0.1566, 0.1677, 0.4488], ["O", 0.5334, 0.6413, 0.7565], ["Ge", 0.1199, 0.995, 0.0451], ["O", 0.9998, 0.4563, 0.1329], ["O", 0.3559, 0.6708, 0.6109], ["O", 0.0341, 0.4804, 0.8963], ["Ge", 0.8588, 0.6694, 0.3474], ["Ge", 0.2174, 0.9872, 0.289], ["O", 0.0271, 0.2164, 0.4118], ["O", 0.2019, 0.8804, 0.0175], ["Ge", 0.7027, 0.2032, 0.2551], ["Ge", 0.9229, 0.8567, 0.1019], ["Ge", 0.3932, 0.8623, 0.829], ["Ge", 0.571, 0.3741, 0.3994], ["O", 0.1961, 0.5655, 0.7686], ["Ge", 0.2744, 0.7342, 0.5135], ["O", 0.125, 0.7812, 0.7444], ["O", 0.0133, 0.88, 0.5771], ["Ge", 0.8993, 0.165, 0.4353], ["Ge", 0.3151, 0.0803, 0.9267], ["Ge", 0.75, 0.6613, 0.0995], ["O", 0.2203, 0.2777, 0.5081], ["Ge", 0.8592, 0.915, 0.3487], ["O", 0.9504, 0.5749, 0.3939], ["O", 0.8475, 0.676, 0.2082], ["O", 0.8558, 0.3664, 0.9419], ["O", 0.8597, 0.931, 0.2098], ["O", 0.814, 0.5511, 0.0108], ["O", 0.1292, 0.9131, 0.3757], ["O", 0.6836, 0.8127, 0.8259], ["O", 0.663, 0.5756, 0.1846], ["O", 0.968, 0.6519, 0.6187], ["O", 0.6472, 0.2069, 0.6932], ["O", 0.557, 0.5136, 0.372], ["O", 0.4672, 0.4247, 0.8524], ["O", 0.2505, 0.1072, 0.3597], ["Ge", 0.6114, 0.0066, 0.3908], ["O", 0.5262, 0.7431, 0.2669], ["O", 0.5584, 0.7423, 0.5319], ["Ge", 0.4102, 0.3836, 0.5851], ["O", 0.3478, 0.7327, 0.3921], ["O", 0.7635, 0.0125, 0.7324], ["O", 0.4865, 0.855, 0.9368], ["O", 0.2263, 0.4731, 0.0824], ["O", 0.6701, 0.3348, 0.4971], ["O", 0.2489, 0.3693, 0.8869], ["O", 0.131, 0.0701, 0.5515], ["O", 0.7128, 0.8944, 0.4032], ["O", 0.7443, 0.1775, 0.8987], ["O", 0.6321, 0.6964, 0.0194], ["O", 0.4489, 0.3287, 0.46], ["O", 0.1501, 0.6752, 0.4845], ["Ge", 0.9476, 0.4578, 0.0049], ["Ge", 0.6767, 0.1086, 0.7935], ["O", 0.8373, 0.1904, 0.5617], ["O", 0.1322, 0.0247, 0.1829], ["O", 0.8201, 0.7828, 0.0357], ["O", 0.9075, 0.825, 0.774], ["Ge", 0.1563, 0.7562, 0.0715], ["O", 0.0369, 0.7802, 0.1473], ["Ge", 0.4241, 0.8289, 0.3216], ["Ge", 0.1477, 0.4422, 0.8214], ["Ge", 0.0009, 0.7794, 0.6762], ["Ge", 0.691, 0.7742, 0.4985], ["O", 0.2593, 0.7014, 0.1517], ["O", 0.4656, 0.853, 0.706], ["O", 0.6264, 0.0961, 0.4985], ["O", 0.3327, 0.9118, 0.2479], ["Ge", 0.6953, 0.209, 0.5591], ["O", 0.3774, 0.2891, 0.688], ["O", 0.1231, 0.6769, 0.9577], ["Ge", 0.6839, 0.2309, 0.0164], ["Ge", 0.1903, 0.6921, 0.8326], ["O", 0.1901, 0.5092, 0.2806]]}, "structure_after_r2scan": {"lattice_angstrom": [[12.117, 0.113, 0.337], [0.113, 12.225, 0.011], [0.337, 0.011, 12.449]], "sites_fractional": [["Ge", 0.5409, 0.5027, 0.7704], ["O", 0.3939, 0.0359, 0.0374], ["O", 0.828, 0.2394, 0.334], ["O", 0.6343, 0.3676, 0.0075], ["O", 0.7432, 0.67, 0.4244], ["O", 0.1046, 0.3693, 0.6975], ["Ge", 0.1711, 0.388, 0.5709], ["Ge", 0.5426, 0.5949, 0.2586], ["O", 0.4232, 0.5446, 0.2069], ["Ge", 0.4797, 0.7272, 0.6559], ["O", 0.32, 0.992, 0.8299], ["O", 0.0707, 0.4523, 0.5], ["Ge", 0.5355, 0.0404, 0.0049], ["O", 0.3159, 0.7456, 0.8397], ["O", 0.5233, 0.4593, 0.6385], ["O", 0.6766, 0.4893, 0.8167], ["O", 0.6302, 0.9371, 0.0399], ["Ge", 0.7745, 0.8674, 0.745], ["O", 0.9203, 0.7998, 0.3833], ["O", 0.9826, 0.9593, 0.0251], ["Ge", 0.2851, 0.5559, 0.1744], ["Ge", 0.7297, 0.4479, 0.9369], ["O", 0.6073, 0.3026, 0.2878], ["O", 0.2913, 0.4656, 0.5735], ["Ge", 0.1304, 0.9271, 0.5181], ["Ge", 0.6118, 0.8195, 0.9602], ["O", 0.1259, 0.2716, 0.1818], ["O", 0.2512, 0.8647, 0.5626], ["O", 0.6722, 0.0746, 0.2844], ["O", 0.5593, 0.0525, 0.8618], ["O", 0.7737, 0.2243, 0.1282], ["O", 0.767, 0.8152, 0.6137], ["O", 0.5721, 0.159, 0.0705], ["O", 0.9213, 0.0292, 0.3987], ["Ge", 0.3563, 0.3276, 0.8357], ["Ge", 0.0419, 0.5906, 0.493], ["O", 0.495, 0.9382, 0.3934], ["O", 0.1738, 0.1013, 0.9764], ["O", 0.3847, 0.208, 0.9039], ["Ge", 0.1391, 0.4037, 0.1607], ["Ge", 0.16, 0.1641, 0.4514], ["O", 0.5316, 0.6448, 0.7571], ["Ge", 0.119, 0.9927, 0.0519], ["O", 0.0073, 0.467, 0.1112], ["O", 0.3594, 0.6701, 0.6125], ["O", 0.0175, 0.4959, 0.8765], ["Ge", 0.8662, 0.6747, 0.3412], ["Ge", 0.2208, 0.9822, 0.2874], ["O", 0.0336, 0.2249, 0.4208], ["O", 0.2054, 0.8786, 0.0174], ["Ge", 0.7166, 0.2105, 0.2583], ["Ge", 0.9207, 0.8512, 0.1015], ["Ge", 0.3895, 0.8667, 0.8333], ["Ge", 0.5771, 0.3769, 0.4067], ["O", 0.2146, 0.5568, 0.7748], ["Ge", 0.2797, 0.7315, 0.5162], ["O", 0.1213, 0.7616, 0.733], ["O", 0.0098, 0.8738, 0.5769], ["Ge", 0.9046, 0.1696, 0.426], ["Ge", 0.3134, 0.0882, 0.9351], ["Ge", 0.7481, 0.663, 0.1002], ["O", 0.2264, 0.2683, 0.5134], ["Ge", 0.8607, 0.9203, 0.3424], ["O", 0.963, 0.5811, 0.3804], ["O", 0.8435, 0.6786, 0.2066], ["O", 0.8522, 0.3666, 0.9413], ["O", 0.8464, 0.9245, 0.2064], ["O", 0.8091, 0.5531, 0.0065], ["O", 0.1396, 0.9038, 0.3788], ["O", 0.6759, 0.812, 0.8316], ["O", 0.6649, 0.5691, 0.1825], ["O", 0.9654, 0.6445, 0.607], ["O", 0.6481, 0.2063, 0.6997], ["O", 0.5613, 0.5165, 0.3783], ["O", 0.4477, 0.435, 0.8592], ["O", 0.2503, 0.1048, 0.353], ["Ge", 0.6128, 0.0134, 0.3987], ["O", 0.537, 0.7426, 0.2661], ["O", 0.5605, 0.7498, 0.5356], ["Ge", 0.4098, 0.3863, 0.5946], ["O", 0.3588, 0.7344, 0.3957], ["O", 0.7661, 0.0099, 0.7396], ["O", 0.4713, 0.845, 0.9421], ["O", 0.2478, 0.4667, 0.0718], ["O", 0.6752, 0.3338, 0.5], ["O", 0.2197, 0.3541, 0.8812], ["O", 0.1275, 0.0651, 0.5498], ["O", 0.7183, 0.9031, 0.4147], ["O", 0.7435, 0.1784, 0.9011], ["O", 0.6277, 0.6971, 0.0274], ["O", 0.4552, 0.3289, 0.4716], ["O", 0.1593, 0.67, 0.4825], ["Ge", 0.9425, 0.4633, 0.9948], ["Ge", 0.6777, 0.1097, 0.7999], ["O", 0.8317, 0.1752, 0.5513], ["O", 0.129, 0.0123, 0.1894], ["O", 0.8225, 0.7791, 0.034], ["O", 0.9025, 0.8113, 0.7732], ["Ge", 0.159, 0.7521, 0.0674], ["O", 0.0362, 0.7766, 0.1464], ["Ge", 0.4328, 0.8312, 0.3217], ["Ge", 0.1367, 0.4428, 0.8107], ["Ge", 0.9971, 0.768, 0.6704], ["Ge", 0.6968, 0.7785, 0.5041], ["O", 0.2621, 0.695, 0.142], ["O", 0.4659, 0.8583, 0.7094], ["O", 0.611, 0.1006, 0.508], ["O", 0.3425, 0.9093, 0.245], ["Ge", 0.6903, 0.2066, 0.563], ["O", 0.371, 0.2946, 0.6978], ["O", 0.121, 0.6779, 0.9553], ["Ge", 0.6857, 0.2324, 0.0223], ["Ge", 0.1893, 0.687, 0.8282], ["O", 0.1816, 0.5013, 0.2637]]}, "run_times": ["r²SCAN and HSE06 on the channel's crystal in our DFT code (4 atoms): 11 s on 16 vCPUs (Intel Xeon).", "melt, quench and vibrations of the glass with PET-MAD, 6 runs (114 atoms): 2,234 to 2,953 s each on 4 vCPUs (AMD EPYC).", "r²SCAN relaxation of the glass in our DFT code, 6 runs (114 atoms): 148 to 634 s each on 16 vCPUs (AMD EPYC, Intel Xeon).", "levels of the glass in our DFT code, once with HSE06 and twice with dielectric-dependent PBE0, 6 runs (114 atoms): 408 to 4,064 s each on 16 vCPUs (AMD EPYC, Intel Xeon).", "melt and quench of the insulator on the channel with PET-MAD, 10 runs (297 atoms): 1,083 to 3,598 s each on 16 vCPUs (AMD EPYC).", "r²SCAN relaxation of the stack in our DFT code, 10 runs (387 atoms): 411 to 898 s each on 16 vCPUs (AMD EPYC, Intel Xeon)."]}